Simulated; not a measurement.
{"formula": "CrPdPt2", "space_group": "P4/mmm", "property": "relaxed structure and formation energy", "method": {"name": "r²SCAN", "program": "dft", "known_error": "On magnetic metals in our tests, it missed measured formation enthalpies by 0.08 eV per atom and volumes by 2% on average. Its competing phases and elements may have used any of our builds. Put on one zero, their energies agreed within 0.13 meV per atom in nine of ten, but about one magnetic run in fifty ended in another state."}, "notes": ["A learned potential took the relaxation's first steps, and DFT finished it. No distortion of lower symmetry was looked for, except any that an order of spins or orbitals brings, so the crystal may be unstable against one.", "The values with spin–orbit coupling rest on a further run, with no atom moved and the spins started along c. All the others leave it out.", "The hull is built from a list of measured and predicted phases of these elements, in the same method. Most of those were relaxed by a learned potential and then loosely by DFT, which in a few left the potential's cell as it was.", "In our tests the cohesive energies of 22 transition metals missed by 0.4 eV per atom on average, and a compound carries its elements' errors in proportion.", "The states at the Fermi level are averaged over about 0.1 eV.", "The formation energy is relative to antiferromagnetic bcc Cr, fcc Pd (ferromagnetic in r²SCAN, unlike the real metal; the moments lower that metal by about 10 meV per Pd atom) and fcc Pt.", "Our list of phases has no other structure of this formula, so none was compared.", "r²SCAN puts the magnetic metals Cr, Fe and Co too low in energy beside many of their compounds, so one that has been made can seem unstable, most of all where that element is among its competing phases. In our tests, the formation energies of CoSb, Co₂P, Zr₂Co, HfCo₂, FeGe, FeSi and Cr₃Si lay about 0.1 to 0.2 eV per atom above measured ones, but those of Pt's alloys with Cr or Fe (CrPt₃, FePt, FePt₃ and Fe₃Pt) lay about as far below.", "r²SCAN can give a metal moments that are too large, or that the real one lacks, and can choose the wrong order."], "structure": {"cell": {"a": 3.898, "c": 3.904}, "sites": [["Cr", "1a", 0, 0, 0], ["Pd", "1c", 0.5, 0.5, 0], ["Pt", "2e", 0, 0.5, 0.5]], "relaxed_in": "r²SCAN", "before_relaxation": {"source": "a calculated one from the Alexandria database", "space_group": "P4/mmm", "cell": {"a": 3.91, "c": 3.909}, "sites": [["Cr", "1a", 0, 0, 0], ["Pd", "1c", 0.5, 0.5, 0], ["Pt", "2e", 0, 0.5, 0.5]]}}, "values": {"formation_energy_eV_per_atom": -0.285, "energy_above_hull_meV_per_atom": 24, "cohesive_energy_eV_per_atom": 5.02, "band_gap_eV": 0.0, "states_at_fermi_level_per_eV_per_atom": 1.22, "unenhanced_sommerfeld_coefficient_mJ_per_K2_per_mol_of_atoms": 2.88, "density_g_per_cm3": 15.35, "volume_Å3_per_atom": 14.83, "magnetic_order": "antiferromagnetic", "kind_of_order_is_decided_in_this_method": true, "net_moment_μB_per_formula_unit": 0.0, "formation_energy_with_spin_orbit_eV_per_atom": -0.279, "band_gap_with_spin_orbit_eV": 0.0, "states_at_fermi_level_with_spin_orbit_per_eV_per_atom": 1.15, "dimensions_of_bonding": 3, "is_polar": false, "nearest_neighbours_Å": {"Cr–Pd": 2.76, "Pt–Pt": 2.76}, "neighbours": {"Cr": "4 Pd at 2.76 Å and 8 Pt at 2.76 Å [cuboctahedron]", "Pd": "4 Cr at 2.76 Å and 8 Pt at 2.76 Å [cuboctahedron]", "Pt": "4 Pt at 2.76 Å, 4 Cr at 2.76 Å and 4 Pd at 2.76 Å [cuboctahedron]"}, "shortest_distances_of_other_pairs_Å": {"Cr–Cr": 3.9, "Pd–Pd": 3.9}, "lowest_mixture_of_other_formulas": [{"formula": "CrPt2", "space_group": "I4/mmm", "share_of_atoms": 0.75, "formation_energy_eV_per_atom": -0.413, "structure_is_from": "our own calculations"}, {"formula": "Pd", "share_of_atoms": 0.25}], "energy_above_that_mixture_meV_per_atom": 24}, "run_times": {"relaxation_and_ground_state": ["The learned potential PET-OMat, first guess at the structure, which DFT may not use (4 atoms): 9 s on 4 vCPUs (Intel Xeon).", "r²SCAN single point, 11 runs (spin-polarised): from 8 s (4 atoms, 150 k-points) to 24 s (8 atoms, 9×9×9 k-mesh) on 4 vCPUs (AMD EPYC), summing to 2.8 min.", "r²SCAN relaxation (4 atoms, 600 k-points, spin-polarised, 5 steps): 16 s on 4 vCPUs (AMD EPYC).", "r²SCAN relaxation, 3 runs (spin-polarised): from 11 s (8 atoms, 7×7×7 k-mesh, 5 steps) to 17 s (4 atoms, 3,456 k-points, 4 steps) on 16 vCPUs (AMD EPYC), summing to 42 s.", "r²SCAN relaxation, 2 runs (8 atoms, spin-polarised, 5 steps): 1.9 min (7×7×7 k-mesh) and 3.2 min (9×9×9 k-mesh) on 16 vCPUs (AMD EPYC).", "r²SCAN single point, 2 runs (8 atoms, 9×9×9 k-mesh, spin-polarised): 48 to 70 s each on 16 vCPUs (AMD EPYC).", "r²SCAN single point with band energies (8 atoms, 9×9×9 k-mesh, bands at 163 k-points, spin-polarised): 16 s on 16 vCPUs (AMD EPYC).", "r²SCAN single point with density of states (8 atoms, 6×6×6 k-mesh, 12×12×12 k-mesh for the density of states, spin-polarised): 12 s on 16 vCPUs (AMD EPYC).", "r²SCAN+SOC single point with density of states (8 atoms, 6×6×6 k-mesh, 12×12×12 k-mesh for the density of states): 80 s on 16 vCPUs (AMD EPYC).", "Together these used 2.8 vCPU-hours."]}}